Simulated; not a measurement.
{"formula": "CaMg2SbN", "space_group": "P4/mmm", "property": "band gap", "method": {"name": "HSE06, without phonons or spin–orbit coupling, but for the values that name the coupling", "program": "dft", "known_error": "In our tests on 27 semiconductors to which it gave under 1 eV, HSE06 missed the measured gap by 0.2 eV on average."}, "notes": ["The change that spin–orbit coupling makes to the gap is from HSE06 made self-consistent with it.", "In our tests on 16 gaps under 4 eV, HSE06 with the coupling was 0.2 eV narrower than measured on average, and it can be 1 eV narrower in an ionic crystal.", "The remaining notes are on the crystal's structure and ground state.", "The ground state's two gaps alone don't show whether spin–orbit coupling has inverted the bands."], "structure": {"cell": {"a": 4.39, "c": 4.815}, "sites": [["Ca", "1a", 0, 0, 0], ["Mg", "2e", 0, 0.5, 0.5], ["Sb", "1c", 0.5, 0.5, 0], ["N", "1b", 0, 0, 0.5]], "relaxed_in": "r²SCAN", "starting_structure": "a calculated one from the Alexandria database"}, "values": {"band_gap_eV": 0.68, "gap_type": "direct", "valence_top_at": "Γ", "conduction_bottom_at": "Γ", "least_direct_gap_eV": 0.68, "band_gap_with_spin_orbit_eV": 0.48, "least_direct_gap_with_spin_orbit_eV": 0.48}, "ground_state": {"method": "r²SCAN", "program": "dft", "energy_above_hull_meV_per_atom": 85, "band_gap_eV": 0.48, "band_gap_with_spin_orbit_eV": 0.31, "magnetic_order": "none"}, "run_times": {"this_property": ["HSE06 single point with band energies (5 atoms, 216 k-points, bands at 2 k-points): 13 s on 16 vCPUs (AMD EPYC).", "HSE06+SOC single point (5 atoms, 216 k-points): 35 s on 16 vCPUs (AMD EPYC).", "Together these used 13 vCPU-minutes."]}}